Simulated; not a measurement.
{"formula": "LiSeF5", "space_group": "Cc", "property": "point defect", "of": {"defect": "Li vacancy"}, "method": {"name": "r²SCAN supercell at one k-point, searched from several starting structures in PBEsol, corrected for its size, and set against HSE06's band edges", "program": "VASP 6.6.1, with our DFT code for the band edges and the permittivity, and pydefect 0.10.1 for the correction", "known_error": "This sort of defect wasn't checked systematically, but donors' levels deeper than 0.1 eV were 0.4 eV from measured ones on average, and anion vacancies' 0.6 eV, and localised holes were up to 0.8 eV too deep; formation energies were 0.5 eV off for Schottky and Frenkel pairs, nearly all in halides, and a like calculation of neutral oxygen vacancies was 0.8 eV off."}, "notes": ["Charges from +3 to −1 were calculated, in a supercell of 70 atoms whose images lie 9.8 Å apart. There, at one mean-value k-point, away from Γ, VASP relaxed 18 defect structures with PBEsol, and then, with r²SCAN, the best at each charge that the defect held. A relaxation stops, often at its first step in the second functional, once it is predicted to gain under 4 meV more in the first or 8 meV in the second, and that gain is counted. One that runs out of steps may have up to 50 meV left. The size correction (after Kumagai and Oba) uses a static permittivity of 3.4 to 6.6 by axis.", "The remaining notes are on the crystal's structure and ground state.", "The gap of a halide in r²SCAN is typically 25 to 35% too narrow, by our tests."], "caution": "Some of these results are doubtful; see the notes after them.", "structure": {"cell": {"a": 8.837, "b": 6.774, "c": 7.077, "beta": 112.14}, "sites": [["Li", "4a", 0, 0.156, 0], ["Se", "4a", 0.224, 0.2759, 0.724], ["F", "4a", 0.0928, 0.3332, 0.8723], ["F", "4a", 0.1459, 0.0149, 0.6926], ["F", "4a", 0.3274, 0.4807, 0.3039], ["F", "4a", 0.3883, 0.2027, 0.6329], ["F", "4a", 0.3586, 0.1935, 0.9544]], "relaxed_in": "r²SCAN", "starting_structure": "a calculated one from the Alexandria database"}, "values": {"host_band_gap_eV": 7.16, "stable_charges": [0, -1], "further_charges_may_be_stable": true, "transition_levels": [{"charges": "0/-1", "above_valence_band_eV": 2.66, "below_conduction_band_eV": 4.5, "kind": "hole localised at the defect"}], "formation_energy_with_fermi_level_at_valence_band_top_eV": {"0": 0.6, "-1": 3.26}, "formation_energy_with_fermi_level_in_mid_gap_eV": -0.32, "growth_for_these_energies": {"favours_the_defect": "most", "chemical_potentials_from_elements_at_0_K_eV": {"Li": -4.69}, "in_equilibrium_with": ["the phases into which the crystal would decompose, in its place", "solid LiF from the Materials Project", "solid SeF₄ from the Materials Project", "solid SeF₆ (structure by analogy)"]}, "opposite_growth": {"chemical_potentials_from_elements_at_0_K_eV": {"Li": -4.09}, "in_equilibrium_with": ["the phases into which the crystal would decompose, in its place", "elemental Se", "solid LiF from the Materials Project", "solid SeF₄ from the Materials Project"], "adds_to_formation_energy_eV": 0.6}, "unpaired_electrons": {"0": 1, "-1": 0}}, "ground_state": {"method": "r²SCAN", "program": "our DFT code", "energy_above_hull_meV_per_atom": 14, "magnetic_order": "none"}, "notes_on_the_results": {"notes": ["Aligned by the mean electrostatic potential, HSE06's valence-band top lies 0.70 eV below r²SCAN's, and its conduction-band bottom 0.48 eV above r²SCAN's, whose gap is 5.97 eV with the supercell's settings. Unless it is said below, a deep level stays put while those edges move, so its depth changes by that edge's shift.", "At the level (0/−1) the hole is localised on and around one Se (one with 5 F neighbours). Its energy is taken from the orbital that it empties, in the distorted cell with that orbital filled, since r²SCAN would spread it out, and moves with the valence-band top from r²SCAN to HSE06. In our tests holes that spread this far over their neighbours came out 0.2 to 0.3 eV too deep in a cell of the usual size. It isn't known whether the defect can turn positive, since no starting structure put a second hole into the first one's distortion.", "At a charge of −1, its 4 nearest F (at first 1.87 Å away) move by up to 0.2 Å outwards. At a charge of 0 the defect has the localised hole. 33% of its orbital is on one Se, with 65% in all on four F nearby. The Se's 5 bonds to F, of 1.73 to 1.93 Å, shorten by between 0.04 and 0.15 Å. At one F, the angle between its two bonds opens from 126° to 138°. Farther out, one Li at 3.35 Å moves most, by 0.52 Å outwards.", "These energies put the crystal 14 meV per atom above its competing phases of other formulas, which is within the functional's error, so it is taken as level with them, which narrows the chemical potentials' range or fixes them.", "The following capture's numbers are only for information, and aren't settled, since the carrier is loosely trapped, and in GaN such a one's emission came out 0.8 eV too low. At a charge of 0 the defect can capture an electron from the conduction-band bottom, which frees 4.50 eV. The atoms then move, by 5.5 amu^½ Å in mass-weighted distance, and give 1.87 eV to phonons, so the emission peaks at 2.63 eV. Of that relaxation, 0.49 eV is the correction for the cell's size, mostly for the ions' polarisation beyond it. The motion and its forces are only those within the cell. By the forces that set off that motion, the phonons' mean energy is 67 meV, and so the Huang–Rhys factor is 28. That makes the band 0.84 eV wide at half its height in the cold, and 0.90 eV at 300 K. The two states' parabolas cross 0.92 eV up, which is the classical barrier to capture without light. Any error in HSE06's gap passes into these energies.", "These further numbers aren't settled. A state at a charge of +1 isn't counted, since this method can't put a further, loosely held hole on the same footing as the trapped first one. If it is counted, then by r²SCAN's own states, at +3, +2, +1, 0 and −1, without the trapped one, (+1/−1) lies 0.62 eV above the valence-band top. A carrier in a wide orbital is counted from its band edge there, and moves with it from r²SCAN to HSE06. The energy of so spread a hole depends on the cell. At its one k-point, the perfect crystal's highest filled level lies 0.02 eV below the valence-band top.", "By this method a hole also traps itself in the perfect crystal, by 1.55 eV, so no more than the rest of its depth binds it to the defect.", "F₂ is taken as no richer than at 1000 K and 1 bar, and all else is at 0 K. With the Fermi level less than 3.90 eV below the conduction-band bottom its energy is below zero, so it would form until it had pushed the Fermi level back.", "HSE06 often makes so wide a gap too narrow, by a few tenths of an eV or, in the widest, by over 2 eV, so levels may lie further from one edge or both than is given, and one just inside the true gap may be missed. The edges' error also passes into the formation energies of charged states, and of those with a shallow or localised carrier.", "The remaining notes are on the crystal's structure and ground state.", "The crystal's relaxation moved far from the starting structure."]}, "run_times": {"this_property": ["Our DFT code, r²SCAN single point (14 atoms, 48 k-points): 17 s on 4 vCPUs (Intel Xeon).", "Our DFT code, HSE06 single point with band energies (14 atoms, 30 k-points, bands at 4 k-points): 98 s on 16 vCPUs (Intel Xeon).", "Our DFT code, r²SCAN single point with band energies (14 atoms, 128 k-points, bands at 4 k-points): 28 s on 4 vCPUs (Intel Xeon).", "Our DFT code, r²SCAN DFPT Γ-point phonons, permittivity and Born charges with their ground state (14 atoms, 48 k-points, further k-points of its own for the field's response): 36 s on 16 vCPUs (Intel Xeon).", "pydefect, finite-size charge corrections, 27 runs: 1 to 3 s each on 4 vCPUs (AMD EPYC), summing to 61 s.", "Its runs, timed or not, include those on the perfect crystal, and any on an element, but not those behind its hull of competing phases."]}}